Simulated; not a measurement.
{"formula": "Nb3SiC", "space_group": "Cmcm", "property": "relaxed structure and formation energy", "method": {"name": "r²SCAN", "program": "dft", "known_error": "On alloys and other crystals with few anions or none in our tests, it missed measured formation enthalpies by 0.05 eV per atom and volumes by 1.5% on average. Its competing phases and elements may have used one too. Put on one zero, their energies agreed within 0.13 meV per atom in nine of ten, but about one magnetic run in fifty ended in another state."}, "notes": ["A learned potential took the relaxation's first steps, and DFT finished it. No distortion of lower symmetry was looked for, except any that an order of spins or orbitals brings, so the crystal may be unstable against one.", "The hull is built from a list of measured and predicted phases of these elements, in the same method. Most of those were relaxed by a learned potential and then loosely by DFT, which in a few left the potential's cell as it was.", "In our tests the cohesive energies of 22 transition metals missed by 0.4 eV per atom on average, and a compound carries its elements' errors in proportion.", "The states at the Fermi level are averaged over about 0.1 eV.", "A label such as Nb1 counts that element's sites, in the structure's order.", "The formation energy is relative to bcc Nb, diamond Si and graphite.", "Our list of phases has no other structure of this formula, so none was compared."], "values": {"formation_energy_eV_per_atom": -0.71, "energy_above_hull_meV_per_atom": 0, "cohesive_energy_eV_per_atom": 7.03, "band_gap_eV": 0.0, "states_at_fermi_level_per_eV_per_atom": 0.44, "unenhanced_sommerfeld_coefficient_mJ_per_K2_per_mol_of_atoms": 1.04, "density_g_per_cm3": 7.35, "volume_Å3_per_atom": 14.4, "magnetic_order": "none", "dimensions_of_bonding": 3, "is_polar": false, "nearest_neighbours_Å": {"Nb–C": 2.15, "Nb–Si": 2.58}, "neighbours": {"Nb1": "2 C at 2.15 Å (148° apart), 2 Si at 2.58 Å and 10 Nb (4 at 3.07, 4 at 3.14 and 2 at 3.34 Å) [1 more Si at 3.24 Å]", "Nb2": "2 C at 2.23 Å (97° apart), 3 Si (2 at 2.63 and 1 at 2.77 Å) and 10 Nb at 2.97 to 3.34 Å", "Si": "8 Nb (2 at 2.58, 4 at 2.63 and 2 at 2.77 Å)", "C": "6 Nb (2 at 2.15 and 4 at 2.23 Å) [CNb₆ octahedron, angles 83 to 97°]"}, "shortest_distances_of_other_pairs_Å": {"Si–Si": 3.34}, "lowest_mixture_of_other_formulas": [{"formula": "Nb5Si3", "space_group": "I4/mcm", "share_of_atoms": 0.533, "formation_energy_eV_per_atom": -0.738, "structure_is_from": "the Materials Project"}, {"formula": "Nb6C5", "space_group": "C2/m", "share_of_atoms": 0.367, "formation_energy_eV_per_atom": -0.699, "structure_is_from": "the Materials Project"}, {"formula": "Nb2C", "space_group": "Pnma", "share_of_atoms": 0.1, "formation_energy_eV_per_atom": -0.591, "structure_is_from": "the Materials Project"}], "energy_above_that_mixture_meV_per_atom": -1}, "structure": {"cell": {"a": 3.336, "b": 10.416, "c": 8.289}, "sites": [["Nb", "4c", 0, 0.0565, 0.25], ["Nb", "8f", 0, 0.364, 0.0545], ["Si", "4c", 0, 0.7454, 0.25], ["C", "4a", 0, 0, 0]], "relaxed_in": "r²SCAN", "before_relaxation": {"source": "a calculated one, made by putting other elements into a structure from the Materials Project or the Crystallography Open Database and relaxing it with the learned potential PET-OMat", "space_group": "Cmcm", "cell": {"a": 3.322, "b": 10.582, "c": 8.322}, "sites": [["Nb", "4c", 0, 0.0588, 0.25], ["Nb", "8f", 0, 0.3651, 0.0541], ["Si", "4c", 0, 0.7469, 0.25], ["C", "4a", 0, 0, 0]]}}, "notes_on_the_results": {"notes": ["The relaxed crystal is itself among the listed phases, one from OQMD.", "No lower state came from starting with parallel or opposed spins."]}, "run_times": {"relaxation_and_ground_state": ["r²SCAN single point, 8 runs (10 atoms): from 7 s (80 k-points, spin-polarised) to 24 s (288 k-points, spin-polarised, light settings) on 4 vCPUs (AMD EPYC), summing to 2.2 min.", "r²SCAN single point, 3 runs (spin-polarised, light settings): from 8 s (10 atoms, 288 k-points) to 20 s (20 atoms, 144 k-points) on 16 vCPUs (AMD EPYC), summing to 39 s.", "r²SCAN relaxation (10 atoms, 288 k-points, 6 steps): 9 s on 16 vCPUs (AMD EPYC).", "r²SCAN single point with band energies (10 atoms, 288 k-points, bands at 274 k-points): 11 s on 16 vCPUs (AMD EPYC).", "Together these used 24 vCPU-minutes."]}}